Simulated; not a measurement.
{"formula": "CeAc2CrO6", "space_group": "Fm-3m", "property": "orbital make-up of the electronic states", "method": {"name": "r²SCAN+U (U = 1 eV on Ce and 1 eV on Cr), with Löwdin's projections of the states", "program": "dft", "known_error": "We haven't tested it with a U on an f shell, and without a U another choice of orbitals often changes a share by 10 to 60% of itself, and typically moves a centre by 0.1 eV, or by 0.3 for an early metal's d and 0.7 for a metal's p."}, "notes": ["The DFT code projects the states on free atoms' orbitals, made orthogonal by Löwdin's method, and our own script averages over energy, so counts and shares are approximate.", "A shell's centre is the mean energy of the middle 80% of its filled states, over all its element's atoms, and its marks are the means around their 10% and 90% points. Its count includes its share of the bonds, so a formally empty shell has one too.", "What a shell has below the lowest energy that is counted, as in the 2s bands of N, O and F, is left out, so its count can be short.", "Energies are from the Fermi level, and states are counted down to −12 eV. A shell may have gaps between its marks, so its centre is a mean and needn't be a level. Weight in a distant band can pull a mark far out, and the centre too.", "The U lowers the filled states of the shell that it acts on and raises the empty ones, so these figures depend on its size.", "Densities of states are of both spins, and are converged to about 5%, except beside narrow peaks and in dips. Those at the Fermi level are averaged over about 0.1 eV, so beside a steep edge they take in its tail.", "The rest of the states lies in shells that aren't named, such as most elements' outer s, or in no orbital, as between the atoms. Most metals' empty p shells aren't projected on, so their neighbours' counts and shares take in part of that weight.", "The d shells of Ce and Ac are wide enough to take in part of the neighbours' states, so their weight in the filled states and at the Fermi level can be too high.", "The f shell of Ac is empty in the free atom, so its count is mixed in from other states, and its weight in the filled states and at the Fermi level depends much on the projection.", "These states are calculated without spin–orbit coupling, which would split Ce 4f.", "The remaining notes are on the crystal's structure and ground state.", "r²SCAN+U can choose the wrong magnetic order, or give one to a crystal that really has none."], "caution": "The crystal's structure or ground state is in some doubt; see the notes after the results.", "values": {"filled_shells": {"Ce 5d": {"electrons_per_atom": 1.3, "centre_eV": -6.27, "lower_mark_eV": -7.3, "upper_mark_eV": -4.4}, "Ce 4f": {"electrons_per_atom": 1.3, "centre_eV": -0.93, "lower_mark_eV": -5.3, "upper_mark_eV": 0.0}, "Cr 3d": {"electrons_per_atom": 4.1, "centre_eV": -4.32, "lower_mark_eV": -7.2, "upper_mark_eV": -2.4}, "Ac 6d": {"electrons_per_atom": 1.0, "centre_eV": -5.79, "lower_mark_eV": -7.1, "upper_mark_eV": -3.6}, "Ac 5f": {"electrons_per_atom": 0.3, "centre_eV": -5.36, "lower_mark_eV": -6.9, "upper_mark_eV": -3.7}, "O 2p": {"electrons_per_atom": 4.8, "centre_eV": -5.48, "lower_mark_eV": -7.0, "upper_mark_eV": -4.1}}, "states_at_the_fermi_level_per_eV_per_atom": null, "mean_states_per_eV_per_atom_in_ranges_from_the_fermi_level": {"−1.5 to 0 eV": 0.067, "−0.3 to 0 eV": 0.33, "0 to 0.3 eV": 0.043, "0 to 1.5 eV": 0.21}, "shares_at_the_fermi_level_percent": {"Ce 4f": 92, "Ac 6d": 6, "Ac 5f": 1, "the rest": 1}, "states_at_the_fermi_level_per_eV_per_atom_of_its_element": null}, "structure": {"cell": {"a": 8.399}, "sites": [["Ce", "4a", 0, 0, 0], ["Cr", "4b", 0.5, 0.5, 0.5], ["Ac", "8c", 0.25, 0.25, 0.25], ["O", "24e", 0.2681, 0, 0]], "relaxed_in": "r²SCAN+U (U = 1 eV on Ce and 1 eV on Cr)", "starting_structure": "a calculated one from the Alexandria database"}, "ground_state": {"method": "r²SCAN+U", "program": "dft", "energy_above_hull_meV_per_atom": 243, "magnetic_order": "antiferromagnetic"}, "notes_on_the_results": {"notes": ["No value is given for the states at the Fermi level, since the states vary too steeply with energy there for an average to describe them.", "Within 1.5 eV of the Fermi level the density of states, per eV and atom and averaged over about 0.1 eV, is highest (0.73) at the upper end of that range. Unaveraged, it is under 0.002, as in a gap or a very light band, from about −2.17 to −0.07 eV.", "The remaining notes are on the crystal's structure and ground state.", "The electrons with a U may settle in several states, and this is the lowest that a search found in this cell.", "The crystal comes out as a metal with its U, which suits insulators: a U favours moments, and an order of charges or orbitals that would open a gap can be missed."]}, "run_times": {"this_property": ["r²SCAN+U single point with density of states (20 atoms, 180 k-points, 968-point k-mesh for the density of states, spin-polarised): 1.9 min on 16 vCPUs (Intel Xeon)."]}}